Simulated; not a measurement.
{"defect": "C in place of O", "passivant": "F", "place": "0.7 Å into the amorphous In₂O₃ from interface 1, amorphous In₂O₃ under amorphous HfO₂", "stack": "amorphous HfO₂ on amorphous In₂O₃", "series": ["F beside C on the O site of amorphous In₂O₃ in a stack of amorphous HfO₂ on amorphous In₂O₃, by its depth at interface 1, amorphous In₂O₃ under amorphous HfO₂"], "model": "The clean cell has 250 atoms and is 11.0 × 11.0 Å in the plane. It repeats 14 Å of amorphous In₂O₃ and 12 Å of amorphous HfO₂, with no vacuum. The periodic stack has 14 Å of amorphous In₂O₃ and 12 Å of amorphous HfO₂, with two abrupt interfaces and no hydrogen. Both glasses were melted and quenched together, with walls to keep their cations from mixing, on the learned potential NEP89, and then annealed on the learned potential PET-MAD, while a restraint kept the layers from polarising along the normal. This one was chosen from 8 that r²SCAN relaxed, by their energies, gaps, built-in fields and odd coordinations. r²SCAN aged it by keeping whichever of 420 local disturbances lowered it without ordering the glass further, and relaxed its atoms and its period at a fixed area. It is one model of many possible local structures.", "method": "Plane-wave PAW DFT in our DFT code, with waves that fade out about a cutoff of 510 eV and end at 561, the one k-point (¼, ¼, ¼) and 0.01 eV of Gaussian smearing. The meta-GGA r²SCAN and the screened hybrid HSE06 each relaxed all the atoms, at a fixed lattice. The learned potential PET-MAD, which knows no charge, relaxed 74 starts of the bare defect and 92 with the passivant, and proposed their forms. Rough neutral single points, and then the relaxed states' orbitals, suggested which charges could be stable with the Fermi level between about -0.3 and 3.6 eV on HSE06's scale below. No charge past ±4 was tried, nor past ±2 in a cell that differs from the clean one only by an O atom or an added H. This case is an exception, as its search went on to +6. r²SCAN relaxed the likeliest forms, and any that were built by rule, with the charge +6, +5, +4, +3, +2, +1, 0, −1 or −2 when bare and +5, +4, +3, +2, +1, 0, −1, −2, −3 or −4 with the passivant. In each charge that the bare defect or the passivated one held, it also relaxed any new form among the lowest two that another learned potential found from those forms and 32 or more distortions. For the bare and the passivated defect that search had two rounds, whose starts and forms are counted together, repeats included. The second had more and other distortions, and handed up to twice as many forms to r²SCAN. The search also started again from lower forms that other searches of this cell had reached. After that, each cell was started from the other's stable states, with the passivant taken out or put in as ions. At the last, a form with another O on the guest's site also counted if the guest was near that site and bonded to that O, or about as near as in the form that it replaced. At the last, one or more charges were also relaxed from the next charge's atoms. In the end, in the model of the images, one Gaussian and its dipole were replaced, unless that gave a lower energy, by three Gaussian charges of either sign, at the defect's centre and 4 Å above and below it, which add up to its own and are fitted to the far atoms' potential. The forms were then ranked again. HSE06 relaxed the lowest of them, and further starts. Each charge's lowest state was then solved again with a free spin and a search for lower electronic states. A charge counts only if it stays at the defect, and its periodic images are removed by this study's own solution of Komsa and Pasquarello's model for layered dielectrics. The single points are only of the charges that HSE06 holds. So small a cell can't show a shallow level. A layer's band edges are calculated apart, in the same functional on a k-mesh, and lined up by the potential at its inner atoms. They are the bulk material's, and lack a thin layer's confinement, though a monolayer's are those of the lone sheet. A crystal's have r²SCAN's shift from spin–orbit coupling, which nothing else has, and a glass's lie in the tails of its bands. No energy has vibrations or temperature.", "known_errors": "Against 10 measured activation energies of H₂'s reaction with dangling bonds and of the H's loss, with zero-point terms, HSE06 was 0.35 eV off on average (16% of their size). That missed our marks, but beat predicting no change between like cases. The others' mean misses were: HISS 0.36 eV (17%), r²SCAN 0.39 eV (18%). At the Si and Ge of a channel, its barriers counted from H₂ in the gas were on average 0.33 eV too low (21%), and its energies to free an H atom 0.48 eV too high (18%). Some of the measured barriers count from H₂ dissolved in the oxide, which could move that first error by 0.1 eV (6%) either way. Those are all in Si, SiGe, SiC or SiO₂, and no other material's, passivant's or step's energy was checked. r²SCAN's anharmonic X–H stretches were on average 2.6% from 12 measured ones, some of them on free surfaces. That failed our check, as it did no better between like cases than predicting no change. Against 10 measured levels of dangling bonds at Si and SiC under SiO₂, HSE06 was 0.58 eV off on average (28% of the gap). That failed our check, as it did no better between like cases than predicting no change. On Si its +1/0 levels were on average 0.31 eV too low (28%), and its 0/−1 levels 0.13 eV too high (12%). On SiC those of a C adatom over a second-layer C, which may not be the measured centre, were 2.01 eV too high (62%). Against 46 measured levels of main-group defects in bulk crystals, placed in the middle of such stacks' channels, HSE06 gave a value for 43, and was 0.13 eV off on average (7% of the gap). That missed our marks, but beat predicting no change between like cases. Against 24 measured levels of transition metals placed likewise, HSE06 was 0.18 eV off on average (13% of the gap). That passed our check. Against 9 measured levels in insulators, which are less surely assigned, HSE06 gave a value for 7, and was 0.54 eV off on average (8% of the insulator's calculated gap), mostly too low. That missed our marks, but beat predicting no change between like cases. Against 36 measured valence offsets at insulators, HSE06 was 0.73 eV off on average (36% of their size), mostly too low. That missed our marks, but beat predicting no change between like cases. HSE06's isotropic hyperfine couplings were a median of 22% from 9 measured ones. That missed our marks, but beat predicting no change between like cases. A 4×4 k-mesh moved r²SCAN's formation energies of seven defects by up to 0.03 eV (about 1%) in a stack on Si that is 12 Å wide, and a Si vacancy's by 0.18 eV (about 5%) in one of 11 Å. The search for forms had one round unless the method says two, and it can miss a lower one, above all in a glass. After one round, a harder search put some charge over 0.1 eV lower in r²SCAN in 18 of 70 random defects, by 0.55 eV on average (19% of those formation energies) and up to 1.3. After two, a third round did so in 8 of 50 others, by 0.47 eV on average (23% of those formation energies) and up to 1.0. A state with fewer than two unpaired electrons had our DFT code's light search for lower electronic states, and its standard one lowered none of 180 such states. In 139 defects, VASP's r²SCAN levels on the same structures differed by 0.02 eV on average (0.8% of the first layer's HSE06 gap). In 73 cases drawn at random, a wider search from another seed found a passivated form over 0.1 eV lower in r²SCAN for 21, by up to 3.44 eV (74% of its binding energy). In 69 cases, VASP's r²SCAN binding energy on the same structures differed by 0.03 eV on average (0.5%).", "notes": ["The lone interstitial: In HSE06's charge −1 it brings the new bonds In3–F251, In5–F251, In12–F251, In28–O125 and In51–O61. Charge +1 is lower in part of the gap, with holes in a new bond between two of the stack's anions beside the F. At the valence edge only the ion is used, since such a glass can trap holes in that way by itself.", "At a level outside the gap of amorphous In₂O₃, one of the two charges would in time give its carrier to those bands. It stays at the defect here, since this thin cell's gap is wider or its own atoms hold it.", "Bare: In r²SCAN charge +6 lies 0.25 eV lower, by its relaxation alone, once the defect has moved to a site nearby, which isn't counted here.", "Bare: In HSE06 these atoms have left their sites in the clean stack, by up to 2.8 Å: in charge +6, C251, O61 and O107; in charge +5, C251 and O61; in charge +4, O61; in charge +3, O220; in charge +2, O107 and O220; in charge +1, O107. The energies and levels of such a charge include that rearrangement.", "Bare: In charge −1 the atoms ended in different forms in HSE06 and r²SCAN, so part of their difference is one of structure.", "Bare: In HSE06's charge +4 the stack has rebonded well beyond the defect, and an atom over 5 Å away has moved by over 1 Å. Its energy and levels include that rearrangement.", "Bare: A level within about 1 eV of an edge of amorphous In₂O₃ may be that of a carrier which the glass traps by itself, beside the defect.", "With the passivant: In HSE06 these atoms have left their sites in the clean stack, by up to 3.4 Å: in charge +5, C251, In3, O111, O128 and O130; in charge +4, In3 and O107; in charge +3, O61 and O111; in charge +2 and +1, In3, O107 and O220; in charge 0, O107; in charge −1, −2 and −3, C251 and O220. The energies and levels of such a charge include that rearrangement.", "With the passivant: In charge +4, +3 and −1 the atoms ended in different forms in HSE06 and r²SCAN, so part of their difference is one of structure.", "With the passivant: In HSE06's charge +5 the stack has rebonded well beyond the defect, and an atom over 5 Å away has moved by over 1 Å. Its energy and levels include that rearrangement.", "With the passivant: A level within about 1 eV of an edge of amorphous In₂O₃ may be that of a carrier which the glass traps by itself, beside the defect.", "With the passivant: In charge +5 it lies 2.9 Å into the amorphous In₂O₃ from interface 1, amorphous In₂O₃ under amorphous HfO₂.", "With the passivant: In charge +3 it lies 2.4 Å into the amorphous In₂O₃ from interface 1, amorphous In₂O₃ under amorphous HfO₂.", "With the passivant: In charge 0 it lies 2.2 Å into the amorphous In₂O₃ from interface 1, amorphous In₂O₃ under amorphous HfO₂.", "With the passivant: In charge −1 it lies 2.4 Å into the amorphous In₂O₃ from interface 1, amorphous In₂O₃ under amorphous HfO₂.", "With the passivant: In charge −2 it lies 2.5 Å into the amorphous In₂O₃ from interface 1, amorphous In₂O₃ under amorphous HfO₂.", "With the passivant: In charge −3 it lies 2.6 Å into the amorphous In₂O₃ from interface 1, amorphous In₂O₃ under amorphous HfO₂.", "The interstitial F that some binding energies count from isn't at the named place in every charge. In HSE06 its charge −1 lies 3.2 Å into the amorphous In₂O₃."], "conventions": "Edges, levels and orbitals count from each functional's own valence edge of amorphous In₂O₃, where that layer comes nearest to the bare defect, though a lone interstitial inside that layer counts from the edge at its own place. A built-in field makes that edge vary with depth, which moves any energy that changes the charge. A binding energy is what it takes to remove the passivant, and a reaction energy is negative where passivation gives energy off. An energy at an edge or at mid-gap has the Fermi level there in amorphous In₂O₃, and each defect in its lowest held charge. Atoms keep their numbers in the clean stack, added ones follow those, and z runs across the layers. Each near atom is at its periodic image nearest the defect, so a bond may cross the cell's edge. An IAO charge is an atom's charge in our DFT code's intrinsic atomic orbitals.", "band_edges_eV": {"HSE06": {"amorphous In₂O₃": {"valence": 0.0, "conduction": 2.04}, "amorphous HfO₂": {"valence": -0.28, "conduction": 5.27}}, "HISS": {"amorphous In₂O₃": {"valence": 0.0, "conduction": 2.96}, "amorphous HfO₂": {"valence": -0.31, "conduction": 6.05}}, "TASK": {"amorphous In₂O₃": {"valence": 0.0}, "amorphous HfO₂": {"valence": -0.29, "conduction": 5.03}}, "r²SCAN": {"amorphous In₂O₃": {"valence": 0.0, "conduction": 1.12}, "amorphous HfO₂": {"valence": -0.28, "conduction": 4.16}}}, "binding_energy_eV": {"against a free F atom": {"with both in charge +5": {"HSE06": 5.61, "HISS": 5.52, "r²SCAN": 5.92}, "with both in charge +3": {"HSE06": 6.09, "HISS": 6.66, "r²SCAN": 6.2}, "with both in charge +2": {"HSE06": 4.08, "HISS": 4.23, "r²SCAN": 4.5}, "with both in charge +1": {"HSE06": 6.09, "HISS": 5.96, "r²SCAN": 6.42}, "with both in charge 0": {"HSE06": 4.52, "HISS": 4.99, "r²SCAN": 4.64}, "at the valence edge": {"HSE06": 2.43, "HISS": 1.96, "r²SCAN": 3.62}, "at mid-gap": {"HSE06": 3.44, "HISS": 3.44, "r²SCAN": 4.19}, "at the conduction edge": {"HSE06": 4.46, "HISS": 5.35, "r²SCAN": 4.75}}, "against interstitial F, as found at one place 5.8 Å into the amorphous In₂O₃": {"at the valence edge, with that as the fluoride ion": {"HSE06": 1.24, "r²SCAN": 1.32}, "at mid-gap, with that as the fluoride ion": {"HSE06": 1.24, "r²SCAN": 1.32}, "at the conduction edge, with that as the fluoride ion": {"HSE06": 1.24, "r²SCAN": 1.32}, "at mid-gap, with that in its lowest charge, which in HSE06 is +1": {"HSE06": 0.62, "r²SCAN": 1.32}}}, "reaction_energy_at_mid-gap_eV": {"exchanging atoms with F₂ molecules": {"HSE06": -2.67, "HISS": -2.79, "r²SCAN": -3.33}, "from HF, giving off 1/2 H₂": {"HSE06": 0.24, "HISS": 0.25, "r²SCAN": -0.51}}, "effect on the gap of amorphous In₂O₃": {"bare, it has the charge +6 across the gap, as a fixed charge or an ionised donor; with the passivant, it has the charge +5 across the gap, as a fixed charge or an ionised donor": ["HSE06", "r²SCAN"], "bare, it has a deep level in the gap; with the passivant, it has a deep level in the gap": ["HISS", "TASK"]}, "lowest_held_charges_as_the_Fermi_level_rises_through_that_gap": {"bare": {"HSE06": ["+6"], "r²SCAN": ["+6"]}, "passivated": {"HSE06": ["+5"], "HISS": ["+5", "+3"], "TASK": ["+5", "+3"], "r²SCAN": ["+5"]}}, "charge_transition_levels_eV": {"bare": {"+6/+5, which are never the lowest together in HSE06": {"TASK": 3.0}, "+5/+4, which are never the lowest together in HSE06": {"HSE06": 1.23, "HISS": 1.91, "TASK": 0.33, "r²SCAN": 0.46}, "+3/+2, which are never the lowest together in HSE06": {"HSE06": 1.66, "HISS": 2.17, "TASK": 1.32, "r²SCAN": 0.94}, "+2/+1, which are never the lowest together in HSE06": {"HSE06": 3.8, "HISS": 4.09, "TASK": 3.0, "r²SCAN": 2.96}, "+2/−1": {"HSE06": 3.26, "HISS": 3.69, "TASK": 2.44, "r²SCAN": 2.39}, "+1/0, which are never the lowest together in HSE06": {"HSE06": 3.04, "HISS": 3.76, "TASK": 2.24, "r²SCAN": 2.14}, "0/−1, which are never the lowest together in HSE06": {"HSE06": 2.93, "HISS": 3.23}, "−1/−2": {"HISS": 4.15}}, "passivated": {"+5/+4, which are never the lowest together in HSE06": {"HSE06": 5.15, "HISS": 5.75, "TASK": 4.57, "r²SCAN": 4.17}, "+5/+3": {"HSE06": 2.14, "HISS": 2.52, "TASK": 1.62, "r²SCAN": 1.37}, "+4/+3, which are never the lowest together in HSE06": {"HSE06": -0.88, "HISS": -0.71, "TASK": -1.34, "r²SCAN": -1.42}, "+3/+2, which are never the lowest together in HSE06": {"HSE06": 3.67, "HISS": 4.6, "TASK": 2.83, "r²SCAN": 2.65}, "+3/+1": {"HSE06": 2.73, "HISS": 3.48, "TASK": 2.06}, "+2/+1, which are never the lowest together in HSE06": {"HSE06": 1.79, "HISS": 2.36, "TASK": 1.29, "r²SCAN": 1.04}, "+1/0, which are never the lowest together in HSE06": {"HSE06": 4.61, "HISS": 4.74, "TASK": 4.19, "r²SCAN": 3.92}}}, "agreement_of_the_functionals": {"spread_of_the_binding_energy_at_mid-gap": "0.75 eV, or 22% of HSE06's binding energy", "all_give_the_reaction_with_the_elements_one_sign": true}, "bare_at_mid-gap_in_HSE06": [{"charge": "+6", "net_spin_moment_mu_B": 0, "atoms": [{"atom": "C251", "bonds_angstrom": {"O173": 1.252, "O107": 1.301, "O61": 1.303}, "bond_angles_degrees": [116.7, 119.6, 123.6], "iao_charge": 0.75}, {"atom": "In5", "bonds_angstrom": {"O202": 2.053, "O128": 2.15, "O104": 2.153, "O239": 2.301, "O173": 2.303, "O89": 2.485}, "iao_charge": 1.26, "iao_charge_in_the_clean_stack": 1.2}, {"atom": "O61", "bonds_angstrom": {"C251": 1.303, "In24": 2.312, "In12": 2.345}, "bond_angles_degrees": [115.2, 119.3, 124.7], "iao_charge": -0.54, "iao_charge_in_the_clean_stack": -0.83}, {"atom": "In7", "bonds_angstrom": {"O115": 2.1, "O85": 2.113, "O84": 2.155, "O121": 2.171, "O88": 2.233}, "iao_charge": 1.29, "iao_charge_in_the_clean_stack": 1.23}, {"atom": "In12", "bonds_angstrom": {"O111": 1.997, "O130": 2.065, "O87": 2.175, "O220": 2.183, "O61": 2.345}, "iao_charge": 1.26, "iao_charge_in_the_clean_stack": 1.23}, {"atom": "O107", "bonds_angstrom": {"C251": 1.301, "Hf139": 2.351, "In3": 2.411, "In31": 2.443}, "bond_angles_degrees": [89.4, 97.6, 109.9, 114.1, 114.8, 125.6], "iao_charge": -0.54, "iao_charge_in_the_clean_stack": -0.81}, {"atom": "In19", "bonds_angstrom": {"O92": 2.073, "O101": 2.138, "O58": 2.192, "O209": 2.203, "O125": 2.231}, "iao_charge": 1.24, "iao_charge_in_the_clean_stack": 1.22}, {"atom": "O213", "bonds_angstrom": {"In27": 2.141, "In45": 2.163, "In9": 2.174}, "bond_angles_degrees": [96.4, 100.3, 107.9], "iao_charge": -0.79, "iao_charge_in_the_clean_stack": -0.8}], "new_bonds_angstrom": {"In3–O107": 2.41, "In5–O89": 2.48, "In5–O104": 2.15, "In16–O184": 2.26, "In20–O66": 2.34, "In31–O107": 2.44, "In31–O218": 2.34, "In34–O64": 2.42, "In38–O126": 2.13, "In44–O117": 2.22, "In51–O127": 2.19, "O61–C251": 1.3, "O107–C251": 1.3, "Hf138–O227": 2.44, "Hf139–O220": 2.38, "O173–C251": 1.25}, "broken_bonds_angstrom": {"In5–O61": 3.53, "In7–O61": 4.54, "In12–O107": 3.61, "In20–O117": 2.78, "In23–O111": 3.32, "In24–O107": 4.19, "In29–O130": 2.77, "In30–O173": 3.17, "In34–O86": 2.89, "In36–O209": 2.77, "In42–O81": 2.91, "In44–O112": 2.84, "O129–Hf131": 3.06, "Hf138–O184": 2.95, "Hf166–O197": 3.53, "Hf169–O183": 3.48}, "largest_move_of_a_host_atom_angstrom": {"within 5 Å": 2.81, "beyond": 0.93}, "included_correction_for_periodic_images_eV": 1.64}], "passivated_in_HSE06": [{"charge": "+5", "net_spin_moment_mu_B": 0, "atoms": [{"atom": "C251", "bonds_angstrom": {"O220": 1.258, "O107": 1.265, "O185": 1.309}, "bond_angles_degrees": [115.1, 121.7, 123.1], "iao_charge": 0.74}, {"atom": "F252", "bonds_angstrom": {"In12": 2.155, "In51": 2.353}, "bond_angles_degrees": [97.2], "iao_charge": -0.52}, {"atom": "In3", "bonds_angstrom": {"O217": 2.079, "O130": 2.084, "O226": 2.11, "O128": 2.204, "O120": 2.388}, "iao_charge": 1.24, "iao_charge_in_the_clean_stack": 1.24}, {"atom": "O185", "bonds_angstrom": {"C251": 1.309, "In13": 2.247, "Hf147": 2.37, "In47": 2.375}, "bond_angles_degrees": [95.6, 98.0, 100.9, 108.2, 118.9, 130.7], "iao_charge": -0.54, "iao_charge_in_the_clean_stack": -0.82}, {"atom": "O220", "bonds_angstrom": {"C251": 1.258, "Hf139": 2.279}, "bond_angles_degrees": [125.8], "iao_charge": -0.53, "iao_charge_in_the_clean_stack": -0.84}, {"atom": "In5", "bonds_angstrom": {"O173": 2.037, "O202": 2.048, "O128": 2.172, "O111": 2.191, "O61": 2.205}, "iao_charge": 1.24, "iao_charge_in_the_clean_stack": 1.2}, {"atom": "O239", "bonds_angstrom": {"In11": 2.056, "In44": 2.08, "In8": 2.1}, "bond_angles_degrees": [89.5, 120.5, 121.5], "iao_charge": -0.82, "iao_charge_in_the_clean_stack": -0.82}, {"atom": "In7", "bonds_angstrom": {"O85": 2.179, "O84": 2.242, "O111": 2.254, "O88": 2.272, "O121": 2.289, "O115": 2.293}, "iao_charge": 1.27, "iao_charge_in_the_clean_stack": 1.23}], "new_bonds_angstrom": {"In3–O128": 2.2, "In3–O130": 2.08, "In3–O226": 2.11, "In5–O111": 2.19, "In7–O111": 2.25, "In12–F252": 2.16, "In13–O107": 2.42, "In16–O184": 2.32, "In29–O91": 2.19, "In30–O233": 2.31, "In31–O107": 2.28, "In31–O218": 2.43, "In33–O184": 2.26, "In51–F252": 2.35, "O61–Hf139": 2.37, "O107–C251": 1.26, "O118–Hf165": 2.37, "Hf138–O227": 2.37, "Hf139–O220": 2.28, "O185–C251": 1.31, "O220–C251": 1.26}, "broken_bonds_angstrom": {"In3–O185": 3.67, "In3–O220": 2.68, "In5–O239": 3.63, "In7–O61": 4.4, "In8–O112": 2.75, "In12–O107": 5.27, "In12–O220": 4.07, "In15–O111": 3.32, "In18–O91": 2.83, "In24–O107": 5.43, "In29–O130": 4.79, "In32–O80": 2.83, "In37–O83": 3.09, "In42–O81": 2.84, "In44–O130": 3.77, "In45–O233": 3.42, "O107–Hf139": 3.58, "O118–Hf154": 3.09, "O129–Hf131": 3.13, "Hf138–O184": 2.88, "Hf166–O197": 3.26, "Hf169–O183": 3.37}, "largest_move_of_a_host_atom_angstrom": {"within 5 Å": 4.26, "beyond": 1.13}, "included_correction_for_periodic_images_eV": 1.42, "near_atoms_angstrom": {"O220": [-1.01, -0.92, 1.29], "In3": [-0.9, -0.94, -1.39], "O61": [2.0, -0.05, 0.86], "C251": [-1.87, 0.0, 1.35], "O130": [0.56, -2.18, -0.55], "In5": [1.71, 1.47, -0.7], "O128": [0.59, 0.44, -2.25], "O107": [-1.55, 1.22, 1.31], "O217": [-2.23, 0.64, -1.59], "O173": [0.15, 2.79, -0.7], "Hf139": [0.82, -1.11, 2.63], "In12": [2.52, -1.48, -0.67], "In30": [-0.92, 2.09, -2.39], "O185": [-3.16, -0.24, 1.42], "O120": [-2.84, -0.58], "O111": [0.22, -1.73], "O113": [0.53, -3.21, 2.17], "O224": [0.5, 0.56], "O226": [-1.72], "In31": [-1.24, 1.69, 3.53], "O202": [3.37, 2.34, 0.12], "F252": [2.2, -2.23, -2.66], "In51": [2.24, -0.15, -3.77], "O190": [-2.26, -0.22, 3.77], "In13": [-3.87, 1.89, 1.32], "In47": [-1.06, -0.22], "Hf147": [-4.05, -1.22, 3.38], "O84": [-5.34, 0.89, 0.16], "O88": [-4.99, -0.56, -2.24], "In7": [5.04, 1.47, -1.91], "O121": [3.83, 1.48], "In11": [2.52, 3.04, -4.13], "O239": [3.34, 4.12, -2.58], "O85": [-4.49, 1.83, -3.49], "In44": [2.5, -5.06, -2.01], "O115": [-5.2, 3.53, -1.24], "In8": [5.21, 5.06, -2.76]}}, {"charge": "+4", "net_spin_moment_mu_B": 1, "atoms": [{"atom": "C251", "bonds_angstrom": {"O107": 1.193, "O220": 1.271, "Hf139": 2.721}, "bond_angles_degrees": [112.0, 117.3, 130.2], "iao_charge": 0.49}, {"atom": "F252", "bonds_angstrom": {"Hf139": 2.264, "In24": 2.29, "In12": 2.36}, "bond_angles_degrees": [99.6, 128.4, 132.0], "iao_charge": -0.52}, {"atom": "In2", "bonds_angstrom": {"O54": 2.098, "O67": 2.117, "O223": 2.149, "O73": 2.298, "O122": 2.329, "O216": 2.418}, "iao_charge": 1.26, "iao_charge_in_the_clean_stack": 1.25}, {"atom": "O79", "bonds_angstrom": {"In8": 2.124, "In48": 2.158, "In4": 2.192}, "bond_angles_degrees": [100.2, 113.8, 118.5], "iao_charge": -0.8, "iao_charge_in_the_clean_stack": -0.79}, {"atom": "In3", "bonds_angstrom": {"O217": 1.982, "O120": 2.034, "O226": 2.068, "O220": 2.106}, "bond_angles_degrees": [91.9, 95.3, 113.1, 114.0, 114.4, 125.3], "iao_charge": 1.24, "iao_charge_in_the_clean_stack": 1.24}, {"atom": "O185", "bonds_angstrom": {"Hf147": 2.036, "In13": 2.053, "In47": 2.179}, "bond_angles_degrees": [97.7, 108.6, 116.6], "iao_charge": -0.79, "iao_charge_in_the_clean_stack": -0.82}, {"atom": "In12", "bonds_angstrom": {"O111": 2.022, "O61": 2.086, "O130": 2.121, "O87": 2.13, "F252": 2.36, "O220": 2.416}, "iao_charge": 1.23, "iao_charge_in_the_clean_stack": 1.23}, {"atom": "O107", "bonds_angstrom": {"C251": 1.193, "In31": 2.372}, "bond_angles_degrees": [119.8], "iao_charge": -0.32, "iao_charge_in_the_clean_stack": -0.81}], "new_bonds_angstrom": {"In2–O216": 2.42, "In12–F252": 2.36, "In24–F252": 2.29, "In31–O107": 2.37, "In31–O218": 2.35, "O107–C251": 1.19, "Hf139–O250": 2.38, "Hf139–C251": 2.72, "Hf139–F252": 2.26, "Hf149–O219": 2.56, "O220–C251": 1.27}, "broken_bonds_angstrom": {"In2–O79": 2.68, "In3–O185": 3.34, "In12–O107": 4.32, "In15–O111": 2.91, "In21–O220": 3.24, "In24–O107": 4.89, "O107–Hf139": 3.44, "O113–Hf142": 3.03, "Hf149–O224": 3.0}, "largest_move_of_a_host_atom_angstrom": {"within 5 Å": 3.42, "beyond": 0.36}, "hirshfeld_spins": {"C251": 0.44, "O107": 0.19, "O220": 0.11, "Hf139": 0.08}, "hyperfine_couplings_MHz": [{"atom": "C251", "isotope": "C-13", "isotropic": 423.8, "principal_values": [376.3, 383.2, 512.0]}, {"atom": "F252", "isotope": "F-19", "isotropic": 125.5, "principal_values": [72.2, 72.5, 231.7]}, {"atom": "In3", "isotope": "In-115", "isotropic": 166.5, "principal_values": [150.4, 152.6, 196.4]}, {"atom": "O220", "isotope": "O-17", "isotropic": -101.5, "principal_values": [-137.6, -84.9, -82.2]}], "localised_orbitals": [{"eV": 1.59, "spin": "down", "filling": 0.0, "share_on_the_near_atoms": 0.82, "largest_shares": {"C251": 0.36, "O107": 0.14, "O220": 0.09, "In3": 0.07}}], "included_correction_for_periodic_images_eV": 0.83}, {"charge": "+3", "net_spin_moment_mu_B": 0, "atoms": [{"atom": "C251", "bonds_angstrom": {"O107": 1.276, "O220": 1.291, "Hf139": 2.323}, "bond_angles_degrees": [113.0, 118.0, 127.5], "iao_charge": 0.27}, {"atom": "F252", "bonds_angstrom": {"In12": 2.156, "In3": 2.183}, "bond_angles_degrees": [127.1], "iao_charge": -0.54}, {"atom": "In2", "bonds_angstrom": {"O223": 2.077, "O54": 2.091, "O67": 2.11, "O73": 2.282, "O122": 2.291, "O216": 2.303}, "iao_charge": 1.27, "iao_charge_in_the_clean_stack": 1.25}, {"atom": "O79", "bonds_angstrom": {"In8": 2.06, "In48": 2.091, "In4": 2.151}, "bond_angles_degrees": [105.0, 115.8, 116.1], "iao_charge": -0.81, "iao_charge_in_the_clean_stack": -0.79}, {"atom": "In3", "bonds_angstrom": {"O217": 1.999, "O220": 2.103, "O120": 2.154, "F252": 2.183, "O226": 2.224, "O107": 2.346}, "iao_charge": 1.26, "iao_charge_in_the_clean_stack": 1.24}, {"atom": "O185", "bonds_angstrom": {"In13": 2.037, "Hf147": 2.099, "In47": 2.144}, "bond_angles_degrees": [96.7, 104.6, 106.9], "iao_charge": -0.81, "iao_charge_in_the_clean_stack": -0.82}, {"atom": "In5", "bonds_angstrom": {"O173": 2.036, "O202": 2.042, "O128": 2.274, "O104": 2.276}, "bond_angles_degrees": [80.3, 88.0, 99.8, 106.4, 116.5, 146.4], "iao_charge": 1.25, "iao_charge_in_the_clean_stack": 1.2}, {"atom": "O61", "bonds_angstrom": {"In12": 2.062, "In24": 2.075, "Hf139": 2.282}, "bond_angles_degrees": [107.0, 125.4, 125.9], "iao_charge": -0.83, "iao_charge_in_the_clean_stack": -0.83}], "new_bonds_angstrom": {"In3–O107": 2.35, "In3–O226": 2.22, "In3–F252": 2.18, "In5–O104": 2.28, "In7–O111": 2.42, "In12–F252": 2.16, "In13–O174": 2.42, "In16–O184": 2.24, "In23–O78": 2.27, "In31–O107": 2.17, "In38–O126": 2.2, "In48–O122": 2.36, "In49–O127": 2.29, "O61–Hf139": 2.28, "O107–C251": 1.28, "Hf138–O227": 2.33, "Hf139–O250": 2.39, "Hf139–C251": 2.32, "Hf168–O244": 2.5, "O220–C251": 1.29}, "broken_bonds_angstrom": {"In2–O79": 3.04, "In3–O185": 3.19, "In5–O61": 4.68, "In8–O96": 3.69, "In8–O112": 2.62, "In12–O107": 3.76, "In12–O220": 3.17, "In19–O209": 2.79, "In20–O117": 2.79, "In23–O111": 4.12, "In23–O127": 2.76, "In29–O130": 2.72, "In39–O109": 2.96, "In42–O81": 2.87, "O107–Hf139": 3.26, "Hf138–O184": 3.13}, "largest_move_of_a_host_atom_angstrom": {"within 5 Å": 3.19, "beyond": 0.8}, "included_correction_for_periodic_images_eV": 0.5}, {"charge": "+2", "net_spin_moment_mu_B": 1, "atoms": [{"atom": "C251", "bonds_angstrom": {"O220": 1.267, "O107": 1.274, "In31": 2.247}, "bond_angles_degrees": [100.7, 117.0, 142.3], "iao_charge": 0.33}, {"atom": "F252", "bonds_angstrom": {"In24": 2.2, "In12": 2.284, "Hf139": 2.399}, "bond_angles_degrees": [101.4, 121.9, 136.3], "iao_charge": -0.52}, {"atom": "In3", "bonds_angstrom": {"O217": 2.065, "O226": 2.163, "O120": 2.165, "O220": 2.424}, "bond_angles_degrees": [80.5, 83.0, 87.9, 95.4, 131.6, 138.2], "iao_charge": 0.92, "iao_charge_in_the_clean_stack": 1.24}, {"atom": "In2", "bonds_angstrom": {"O54": 2.096, "O67": 2.106, "O223": 2.132, "O73": 2.304, "O122": 2.327, "O216": 2.413}, "iao_charge": 1.26, "iao_charge_in_the_clean_stack": 1.25}, {"atom": "O79", "bonds_angstrom": {"In8": 2.124, "In48": 2.142, "In4": 2.211}, "bond_angles_degrees": [100.0, 111.6, 119.6], "iao_charge": -0.81, "iao_charge_in_the_clean_stack": -0.79}, {"atom": "O185", "bonds_angstrom": {"In13": 2.051, "Hf147": 2.065, "In47": 2.185}, "bond_angles_degrees": [97.2, 106.2, 113.9], "iao_charge": -0.8, "iao_charge_in_the_clean_stack": -0.82}, {"atom": "In12", "bonds_angstrom": {"O111": 2.047, "O61": 2.103, "O130": 2.127, "O87": 2.204, "F252": 2.284, "O220": 2.476}, "iao_charge": 1.2, "iao_charge_in_the_clean_stack": 1.23}, {"atom": "O107", "bonds_angstrom": {"C251": 1.274, "Hf139": 2.129}, "bond_angles_degrees": [121.4], "iao_charge": -0.49, "iao_charge_in_the_clean_stack": -0.81}], "new_bonds_angstrom": {"In2–O216": 2.41, "In3–O226": 2.16, "In12–F252": 2.28, "In24–F252": 2.2, "In31–C251": 2.25, "O107–C251": 1.27, "Hf139–O250": 2.39, "Hf139–F252": 2.4, "O220–C251": 1.27}, "broken_bonds_angstrom": {"In3–O185": 3.61, "In12–O107": 3.21, "In21–O220": 4.38, "In24–O107": 4.57}, "largest_move_of_a_host_atom_angstrom": {"within 5 Å": 2.37, "beyond": 0.34}, "hirshfeld_spins": {"In3": 0.42, "In21": 0.07}, "hyperfine_couplings_MHz": [{"atom": "In3", "isotope": "In-115", "isotropic": 6425.4, "principal_values": [6336.1, 6338.1, 6602.1]}, {"atom": "In21", "isotope": "In-115", "isotropic": 172.5, "principal_values": [161.6, 163.2, 192.8]}, {"atom": "O120", "isotope": "O-17", "isotropic": -63.0, "principal_values": [-82.3, -53.7, -53.1]}, {"atom": "O226", "isotope": "O-17", "isotropic": -61.6, "principal_values": [-82.0, -51.7, -51.2]}], "localised_orbitals": [{"eV": 1.11, "spin": "up", "filling": 1.0, "share_on_the_near_atoms": 0.6, "largest_shares": {"In3": 0.36, "O226": 0.07, "O220": 0.07, "O120": 0.07}}, {"eV": 4.87, "spin": "up", "filling": 0.0, "share_on_the_near_atoms": 0.59, "largest_shares": {"C251": 0.25, "O220": 0.1, "O107": 0.08}}, {"eV": 4.96, "spin": "down", "filling": 0.0, "share_on_the_near_atoms": 0.56, "largest_shares": {"C251": 0.23, "O220": 0.1, "O107": 0.07, "Hf139": 0.04}}], "included_correction_for_periodic_images_eV": 0.2}, {"charge": "+1", "net_spin_moment_mu_B": 0, "atoms": [{"atom": "C251", "bonds_angstrom": {"O220": 1.256, "O107": 1.282, "In31": 2.232}, "bond_angles_degrees": [99.7, 116.8, 142.9], "iao_charge": 0.32}, {"atom": "F252", "bonds_angstrom": {"In24": 2.164, "In12": 2.266, "Hf139": 2.469}, "bond_angles_degrees": [103.3, 119.0, 134.9], "iao_charge": -0.53}, {"atom": "In3", "bonds_angstrom": {"O217": 2.125, "O226": 2.258, "O120": 2.264, "In21": 3.061}, "bond_angles_degrees": [78.0, 83.9, 84.3, 91.5, 116.8, 163.8], "iao_charge": 0.7, "iao_charge_in_the_clean_stack": 1.24}, {"atom": "O185", "bonds_angstrom": {"Hf147": 2.053, "In13": 2.055, "In47": 2.181}, "bond_angles_degrees": [97.9, 106.2, 112.5], "iao_charge": -0.79, "iao_charge_in_the_clean_stack": -0.82}, {"atom": "O220", "bonds_angstrom": {"C251": 1.256, "In12": 2.407}, "bond_angles_degrees": [116.3], "iao_charge": -0.45, "iao_charge_in_the_clean_stack": -0.84}, {"atom": "In12", "bonds_angstrom": {"O111": 2.056, "O61": 2.124, "O130": 2.131, "O87": 2.234, "F252": 2.266, "O220": 2.407}, "iao_charge": 1.2, "iao_charge_in_the_clean_stack": 1.23}, {"atom": "O107", "bonds_angstrom": {"C251": 1.282, "Hf139": 2.071}, "bond_angles_degrees": [125.9], "iao_charge": -0.49, "iao_charge_in_the_clean_stack": -0.81}, {"atom": "In21", "bonds_angstrom": {"O225": 2.133, "O130": 2.161, "O104": 2.165, "O89": 2.216, "O113": 2.318, "In3": 3.061}, "iao_charge": 1.05, "iao_charge_in_the_clean_stack": 1.2}], "new_bonds_angstrom": {"In3–In21": 3.06, "In3–O226": 2.26, "In12–F252": 2.27, "In24–F252": 2.16, "In31–C251": 2.23, "In48–O122": 2.38, "O107–C251": 1.28, "Hf139–O250": 2.4, "Hf139–F252": 2.47, "O220–C251": 1.26}, "broken_bonds_angstrom": {"In3–O185": 3.67, "In3–O220": 2.79, "In12–O107": 3.1, "In21–O220": 4.39, "In24–O107": 4.41, "In46–O225": 2.95}, "largest_move_of_a_host_atom_angstrom": {"within 5 Å": 2.53, "beyond": 0.39}, "localised_orbitals": [{"eV": 1.12, "spin": "both", "filling": 1.0, "share_on_the_near_atoms": 0.55, "largest_shares": {"In3": 0.34, "In21": 0.09, "O120": 0.06, "O226": 0.05}}, {"eV": 5.18, "spin": "both", "filling": 0.0, "share_on_the_near_atoms": 0.67, "largest_shares": {"C251": 0.3, "O220": 0.11, "O107": 0.08, "Hf139": 0.05}}], "included_correction_for_periodic_images_eV": 0.04}, {"charge": "0", "net_spin_moment_mu_B": 1, "atoms": [{"atom": "C251", "bonds_angstrom": {"O107": 1.357, "In3": 2.13, "In31": 2.168}, "bond_angles_degrees": [112.8, 117.5, 124.7], "iao_charge": -0.39}, {"atom": "F252", "bonds_angstrom": {"In12": 2.263, "In3": 2.293, "In30": 2.315}, "bond_angles_degrees": [94.0, 96.3, 169.2], "iao_charge": -0.52}, {"atom": "In3", "bonds_angstrom": {"O220": 2.1, "O217": 2.106, "C251": 2.13, "O120": 2.146, "F252": 2.293}, "iao_charge": 1.1, "iao_charge_in_the_clean_stack": 1.24}, {"atom": "O185", "bonds_angstrom": {"In13": 2.042, "Hf147": 2.117, "In47": 2.22}, "bond_angles_degrees": [97.4, 103.4, 117.6], "iao_charge": -0.81, "iao_charge_in_the_clean_stack": -0.82}, {"atom": "In5", "bonds_angstrom": {"O173": 2.032, "O202": 2.033, "O61": 2.074, "O128": 2.126}, "bond_angles_degrees": [80.2, 88.7, 108.1, 117.3, 132.4, 137.2], "iao_charge": 1.25, "iao_charge_in_the_clean_stack": 1.2}, {"atom": "O239", "bonds_angstrom": {"In11": 2.01, "In8": 2.088, "In44": 2.145}, "bond_angles_degrees": [88.5, 123.6, 127.0], "iao_charge": -0.84, "iao_charge_in_the_clean_stack": -0.82}, {"atom": "In7", "bonds_angstrom": {"O85": 2.111, "O115": 2.115, "O84": 2.12, "O88": 2.183, "O121": 2.231}, "iao_charge": 1.27, "iao_charge_in_the_clean_stack": 1.23}, {"atom": "O61", "bonds_angstrom": {"In5": 2.074, "In24": 2.08, "In12": 2.091}, "bond_angles_degrees": [97.1, 110.8, 143.3], "iao_charge": -0.82, "iao_charge_in_the_clean_stack": -0.83}], "new_bonds_angstrom": {"In3–C251": 2.13, "In3–F252": 2.29, "In12–F252": 2.26, "In30–F252": 2.31, "In31–C251": 2.17, "O107–C251": 1.36}, "broken_bonds_angstrom": {"In3–O185": 2.73, "In5–O239": 3.35, "In7–O61": 3.41, "In12–O87": 2.83, "In24–O107": 3.43, "In46–O225": 2.89}, "largest_move_of_a_host_atom_angstrom": {"within 5 Å": 1.37, "beyond": 0.58}, "hirshfeld_spins": {"C251": 0.48, "O107": 0.19, "In31": 0.09, "Hf139": 0.08}, "hyperfine_couplings_MHz": [{"atom": "In31", "isotope": "In-115", "isotropic": 674.4, "principal_values": [644.3, 651.5, 727.5]}, {"atom": "In3", "isotope": "In-115", "isotropic": -311.2, "principal_values": [-323.1, -316.5, -294.1]}, {"atom": "C251", "isotope": "C-13", "isotropic": 65.3, "principal_values": [9.8, 14.5, 171.7]}, {"atom": "O107", "isotope": "O-17", "isotropic": -18.2, "principal_values": [-84.2, 13.2, 16.5]}], "localised_orbitals": [{"eV": 1.34, "spin": "up", "filling": 1.0, "share_on_the_near_atoms": 0.91, "largest_shares": {"C251": 0.35, "O107": 0.16, "In3": 0.09, "O220": 0.06}}, {"eV": 1.57, "spin": "down", "filling": 1.0, "share_on_the_near_atoms": 0.91, "largest_shares": {"C251": 0.35, "O107": 0.16, "In3": 0.1, "In31": 0.07}}, {"eV": 1.83, "spin": "up", "filling": 1.0, "share_on_the_near_atoms": 0.9, "largest_shares": {"C251": 0.49, "O107": 0.2, "In31": 0.07}}], "included_correction_for_periodic_images_eV": 0.0}, {"charge": "−1", "net_spin_moment_mu_B": 0, "atoms": [{"atom": "C251", "bonds_angstrom": {"O90": 1.49, "In31": 2.147, "In38": 2.147, "In3": 2.398}, "bond_angles_degrees": [90.4, 101.0, 105.0, 106.3, 119.9, 128.2], "iao_charge": -0.52}, {"atom": "F252", "bonds_angstrom": {"In12": 2.202, "In3": 2.36}, "bond_angles_degrees": [123.5], "iao_charge": -0.54}, {"atom": "In12", "bonds_angstrom": {"O107": 2.091, "O111": 2.103, "O130": 2.146, "O61": 2.155, "F252": 2.202, "O87": 2.32}, "iao_charge": 1.24, "iao_charge_in_the_clean_stack": 1.23}, {"atom": "O220", "bonds_angstrom": {"In3": 2.098, "Hf139": 2.154, "In21": 2.406}, "bond_angles_degrees": [93.4, 126.0, 138.9], "iao_charge": -0.84, "iao_charge_in_the_clean_stack": -0.84}, {"atom": "In20", "bonds_angstrom": {"O104": 2.035, "O233": 2.088, "O97": 2.126, "O70": 2.142, "O173": 2.435}, "iao_charge": 1.25, "iao_charge_in_the_clean_stack": 1.24}, {"atom": "O117", "bonds_angstrom": {"In39": 2.075, "In45": 2.087, "In23": 2.105}, "bond_angles_degrees": [97.7, 118.4, 127.0], "iao_charge": -0.82, "iao_charge_in_the_clean_stack": -0.82}, {"atom": "In23", "bonds_angstrom": {"O109": 2.074, "O117": 2.105, "O127": 2.127, "O73": 2.147, "O78": 2.33}, "iao_charge": 1.25, "iao_charge_in_the_clean_stack": 1.23}, {"atom": "O96", "bonds_angstrom": {"In44": 2.059, "In8": 2.151, "In15": 2.157}, "bond_angles_degrees": [96.6, 100.6, 113.3], "iao_charge": -0.82, "iao_charge_in_the_clean_stack": -0.81}], "new_bonds_angstrom": {"In3–C251": 2.4, "In3–F252": 2.36, "In11–O83": 2.25, "In12–F252": 2.2, "In13–O174": 2.4, "In16–O184": 2.35, "In20–O173": 2.43, "In23–O78": 2.33, "In31–C251": 2.15, "In38–C251": 2.15, "In44–O111": 2.28, "In51–O61": 2.34, "O90–C251": 1.49, "Hf138–O227": 2.42, "Hf139–O220": 2.15, "Hf139–O250": 2.11, "Hf142–O191": 2.17, "Hf168–O244": 2.62}, "broken_bonds_angstrom": {"In12–O220": 3.24, "In20–O117": 3.33, "In23–O96": 2.87, "In23–O111": 2.81, "In24–O61": 3.15, "In31–O191": 3.1, "In38–O90": 2.91, "In39–O109": 2.95, "In42–O81": 2.84, "In51–O83": 3.05, "Hf138–O184": 2.83, "Hf139–O224": 3.39, "Hf142–O250": 3.35, "Hf166–O197": 3.17, "Hf169–O183": 3.03}, "largest_move_of_a_host_atom_angstrom": {"within 5 Å": 1.66, "beyond": 0.84}, "localised_orbitals": [{"eV": 1.05, "spin": "both", "filling": 1.0, "share_on_the_near_atoms": 0.84, "largest_shares": {"C251": 0.32, "O90": 0.14, "In38": 0.1, "O173": 0.09}}, {"eV": 1.62, "spin": "both", "filling": 1.0, "share_on_the_near_atoms": 0.86, "largest_shares": {"C251": 0.4, "O90": 0.14, "In31": 0.1, "O217": 0.07}}], "included_correction_for_periodic_images_eV": 0.06}, {"charge": "−2", "net_spin_moment_mu_B": 1, "atoms": [{"atom": "C251", "bonds_angstrom": {"In31": 2.085, "In38": 2.119, "In3": 2.164}, "bond_angles_degrees": [99.5, 107.0, 147.5], "iao_charge": -0.76}, {"atom": "F252", "bonds_angstrom": {"In12": 2.151, "In3": 2.215}, "bond_angles_degrees": [122.2], "iao_charge": -0.54}, {"atom": "In3", "bonds_angstrom": {"O220": 2.094, "O217": 2.16, "C251": 2.164, "O120": 2.212, "F252": 2.215}, "iao_charge": 1.14, "iao_charge_in_the_clean_stack": 1.24}, {"atom": "O185", "bonds_angstrom": {"In13": 2.053, "Hf147": 2.144, "In47": 2.182}, "bond_angles_degrees": [99.4, 103.9, 118.8], "iao_charge": -0.82, "iao_charge_in_the_clean_stack": -0.82}, {"atom": "In12", "bonds_angstrom": {"O107": 2.074, "O111": 2.133, "O130": 2.145, "F252": 2.151, "O61": 2.16, "O87": 2.253}, "iao_charge": 1.23, "iao_charge_in_the_clean_stack": 1.23}, {"atom": "O220", "bonds_angstrom": {"In3": 2.094, "In21": 2.162, "Hf139": 2.211}, "bond_angles_degrees": [98.4, 123.7, 131.2], "iao_charge": -0.85, "iao_charge_in_the_clean_stack": -0.84}, {"atom": "In20", "bonds_angstrom": {"O104": 2.033, "O233": 2.093, "O97": 2.126, "O70": 2.133, "O173": 2.415}, "iao_charge": 1.24, "iao_charge_in_the_clean_stack": 1.24}, {"atom": "O117", "bonds_angstrom": {"In39": 2.075, "In45": 2.084, "In23": 2.111}, "bond_angles_degrees": [98.7, 119.3, 127.7], "iao_charge": -0.82, "iao_charge_in_the_clean_stack": -0.82}], "new_bonds_angstrom": {"In3–C251": 2.16, "In3–F252": 2.22, "In11–O83": 2.26, "In12–F252": 2.15, "In16–O184": 2.36, "In20–O173": 2.42, "In23–O78": 2.39, "In31–C251": 2.09, "In38–C251": 2.12, "In44–O111": 2.33, "In51–O61": 2.29, "O130–Hf139": 2.77, "Hf138–O227": 2.4, "Hf139–O250": 2.08, "Hf142–O191": 2.11, "Hf168–O244": 2.6}, "broken_bonds_angstrom": {"In3–O185": 2.84, "In12–O220": 3.34, "In20–O117": 3.35, "In23–O96": 2.81, "In24–O61": 3.15, "In31–O191": 3.09, "In34–O86": 2.86, "In42–O81": 2.86, "Hf139–O224": 3.59, "Hf142–O250": 3.47, "Hf169–O183": 3.06}, "largest_move_of_a_host_atom_angstrom": {"within 5 Å": 1.62, "beyond": 0.78}, "hirshfeld_spins": {"C251": 0.7}, "hyperfine_couplings_MHz": [{"atom": "In31", "isotope": "In-115", "isotropic": -420.9, "principal_values": [-437.6, -427.2, -397.9]}, {"atom": "In38", "isotope": "In-115", "isotropic": -262.8, "principal_values": [-273.6, -271.5, -243.5]}, {"atom": "In3", "isotope": "In-115", "isotropic": -235.0, "principal_values": [-244.3, -239.9, -220.8]}, {"atom": "C251", "isotope": "C-13", "isotropic": 99.7, "principal_values": [31.3, 32.5, 235.4]}], "localised_orbitals": [{"eV": 0.79, "spin": "up", "filling": 1.0, "share_on_the_near_atoms": 0.82, "largest_shares": {"C251": 0.35, "O220": 0.1, "O217": 0.09, "In3": 0.07}}, {"eV": 0.9, "spin": "down", "filling": 1.0, "share_on_the_near_atoms": 0.81, "largest_shares": {"C251": 0.4, "O173": 0.09, "In31": 0.08, "In38": 0.08}}, {"eV": 1.03, "spin": "down", "filling": 1.0, "share_on_the_near_atoms": 0.83, "largest_shares": {"C251": 0.39, "O217": 0.09, "In3": 0.07, "O220": 0.07}}, {"eV": 1.26, "spin": "up", "filling": 1.0, "share_on_the_near_atoms": 0.92, "largest_shares": {"C251": 0.68}}, {"eV": 4.36, "spin": "down", "filling": 0.0, "share_on_the_near_atoms": 0.41, "largest_shares": {"C251": 0.21}}], "included_correction_for_periodic_images_eV": 0.21}, {"charge": "−3", "net_spin_moment_mu_B": 0, "atoms": [{"atom": "C251", "bonds_angstrom": {"In31": 2.068, "In38": 2.121, "In3": 2.147}, "bond_angles_degrees": [96.4, 103.2, 134.9], "iao_charge": -0.93}, {"atom": "F252", "bonds_angstrom": {"In12": 2.143, "In3": 2.264}, "bond_angles_degrees": [118.4], "iao_charge": -0.55}, {"atom": "In3", "bonds_angstrom": {"O220": 2.128, "C251": 2.147, "O217": 2.193, "O120": 2.26, "F252": 2.264}, "iao_charge": 1.07, "iao_charge_in_the_clean_stack": 1.24}, {"atom": "O185", "bonds_angstrom": {"In13": 2.051, "Hf147": 2.091, "In47": 2.169}, "bond_angles_degrees": [99.9, 106.4, 122.8], "iao_charge": -0.81, "iao_charge_in_the_clean_stack": -0.82}, {"atom": "In12", "bonds_angstrom": {"O107": 2.06, "O111": 2.109, "F252": 2.143, "O130": 2.156, "O87": 2.244, "O61": 2.251}, "iao_charge": 1.24, "iao_charge_in_the_clean_stack": 1.23}, {"atom": "O220", "bonds_angstrom": {"In3": 2.128, "In21": 2.143, "Hf139": 2.189}, "bond_angles_degrees": [100.7, 127.5, 128.6], "iao_charge": -0.85, "iao_charge_in_the_clean_stack": -0.84}, {"atom": "In19", "bonds_angstrom": {"O92": 2.071, "O101": 2.143, "O58": 2.149, "O125": 2.176, "O213": 2.184}, "iao_charge": 1.2, "iao_charge_in_the_clean_stack": 1.22}, {"atom": "O209", "bonds_angstrom": {"In28": 2.076, "In27": 2.189, "In36": 2.208, "In42": 2.253}, "bond_angles_degrees": [85.4, 89.4, 100.3, 119.4, 120.7, 142.7], "iao_charge": -0.83, "iao_charge_in_the_clean_stack": -0.81}], "new_bonds_angstrom": {"In3–C251": 2.15, "In3–F252": 2.26, "In12–F252": 2.14, "In16–O184": 2.34, "In23–O78": 2.43, "In28–O125": 2.36, "In38–C251": 2.12, "In41–O86": 2.45, "In42–O209": 2.25, "In51–O61": 2.27, "Hf138–O227": 2.41, "Hf139–O220": 2.19, "Hf139–O250": 2.09, "Hf142–O191": 2.08, "Hf168–O244": 2.57, "Hf169–O218": 2.75}, "broken_bonds_angstrom": {"In12–O220": 3.21, "In19–O209": 2.86, "In20–O117": 3.19, "In23–O96": 2.69, "In24–O61": 3.13, "In31–O191": 3.13, "In34–O86": 2.88, "In39–O125": 3.15, "In42–O81": 2.88, "In51–O83": 3.0, "Hf138–O184": 2.85, "Hf166–O197": 3.15, "Hf169–O183": 3.13}, "largest_move_of_a_host_atom_angstrom": {"within 5 Å": 1.5, "beyond": 0.77}, "localised_orbitals": [{"eV": 1.26, "spin": "both", "filling": 1.0, "share_on_the_near_atoms": 0.79, "largest_shares": {"C251": 0.43, "In31": 0.14, "O173": 0.09}}, {"eV": 1.37, "spin": "both", "filling": 1.0, "share_on_the_near_atoms": 0.86, "largest_shares": {"C251": 0.36, "O220": 0.11, "In3": 0.09, "O191": 0.07}}, {"eV": 2.77, "spin": "both", "filling": 1.0, "share_on_the_near_atoms": 0.83, "largest_shares": {"C251": 0.55}}], "included_correction_for_periodic_images_eV": 0.41}], "higher_forms_with_the_passivant": {"charge +5": {"HSE06": [{"eV_higher": 0.59, "net_spin_moment_mu_B": 0, "new_bonds_angstrom": {"In2–O216": 2.36, "In3–O130": 2.03, "In3–O226": 2.17, "In12–F252": 2.22, "In13–O107": 2.34, "In29–O91": 2.27, "In31–O107": 2.33, "In31–O218": 2.36, "O107–C251": 1.27, "Hf139–O220": 2.34, "Hf139–F252": 2.18, "O185–C251": 1.3, "O220–C251": 1.26}, "broken_bonds_angstrom": {"In1–O91": 2.75, "In2–O79": 2.79, "In3–O185": 3.46, "In8–O112": 2.62, "In12–O107": 5.14, "In12–O220": 4.08, "In21–O220": 3.44, "In24–O107": 5.45, "In29–O130": 4.66, "O107–Hf139": 3.52, "O129–Hf131": 3.09, "Hf166–O197": 3.15, "Hf169–O183": 3.16}}], "r²SCAN": [{"eV_higher": 0.67, "net_spin_moment_mu_B": 0, "new_bonds_angstrom": {"In2–O216": 2.37, "In3–O130": 2.04, "In3–O226": 2.18, "In12–F252": 2.24, "In13–O107": 2.33, "In29–O91": 2.31, "In31–O107": 2.34, "In31–O218": 2.31, "O107–C251": 1.27, "Hf139–O220": 2.42, "Hf139–F252": 2.19, "O185–C251": 1.32, "O220–C251": 1.27}, "broken_bonds_angstrom": {"In1–O91": 2.67, "In2–O79": 2.69, "In3–O185": 3.44, "In3–O220": 2.52, "In8–O112": 2.65, "In12–O107": 5.17, "In12–O220": 4.08, "In21–O220": 3.43, "In24–O107": 5.5, "In29–O130": 4.65, "In33–O184": 2.79, "In44–O130": 3.69, "O107–Hf139": 3.68}}, {"eV_higher": 1.12, "net_spin_moment_mu_B": 0, "new_bonds_angstrom": {"In3–O130": 2.06, "In3–O226": 2.13, "In5–F252": 2.23, "In7–O202": 2.23, "In13–O107": 2.39, "In16–O184": 2.45, "In18–F252": 2.25, "In29–O91": 2.17, "In31–O107": 2.29, "In31–O207": 2.44, "In44–F252": 2.27, "O61–Hf139": 2.43, "O107–C251": 1.27, "Hf138–O227": 2.46, "Hf139–O220": 2.22, "O185–C251": 1.31, "O220–C251": 1.27}, "broken_bonds_angstrom": {"In3–O185": 3.7, "In3–O220": 2.77, "In5–O239": 3.73, "In7–O61": 4.5, "In9–O71": 2.73, "In11–O128": 3.53, "In12–O107": 5.15, "In12–O220": 3.91, "In18–O91": 3.09, "In21–O220": 3.5, "In23–O111": 2.88, "In24–O107": 5.46, "In29–O130": 4.94, "In37–O83": 2.91, "In44–O130": 3.89, "O107–Hf139": 3.54, "Hf166–O197": 3.31, "Hf169–O183": 3.43}}, {"eV_higher": 1.25, "net_spin_moment_mu_B": 0, "new_bonds_angstrom": {"In2–O216": 2.37, "In3–O107": 2.29, "In24–F252": 2.28, "In29–O116": 2.46, "In31–O218": 2.29, "O107–C251": 1.25, "Hf139–O220": 2.37, "Hf139–O250": 2.12, "Hf139–F252": 2.18, "Hf149–O219": 2.4, "O220–C251": 1.31, "O224–C251": 1.28}, "broken_bonds_angstrom": {"In7–O61": 2.58, "In12–O220": 3.16, "In21–O220": 3.51, "In24–O107": 4.89, "In29–O130": 2.67, "In33–O184": 2.86, "O107–Hf139": 3.91, "Hf145–O224": 2.95, "Hf149–O224": 3.67}}, {"eV_higher": 1.54, "net_spin_moment_mu_B": 0, "new_bonds_angstrom": {"In2–O216": 2.4, "In12–F252": 2.35, "In24–F252": 2.4, "In31–O218": 2.43, "O107–C251": 1.27, "O113–C251": 1.29, "Hf139–F252": 2.15, "Hf149–O219": 2.48, "O220–C251": 1.29}, "broken_bonds_angstrom": {"In2–O79": 2.71, "In7–O61": 2.89, "In8–O112": 2.57, "In12–O107": 3.64, "In12–O220": 2.86, "In17–O126": 2.86, "In21–O220": 2.58, "In24–O107": 4.35, "O113–Hf142": 3.44}}, {"eV_higher": 2.04, "net_spin_moment_mu_B": 0, "new_bonds_angstrom": {"In3–O128": 2.32, "In3–O130": 2.09, "In3–O226": 2.13, "In7–O202": 2.34, "In13–O107": 2.34, "In16–O184": 2.34, "In29–O91": 2.16, "In30–O233": 2.24, "In31–O107": 2.31, "In31–O207": 2.44, "In38–F252": 2.1, "O61–Hf139": 2.82, "O107–C251": 1.27, "Hf138–O227": 2.43, "O185–C251": 1.31, "O220–C251": 1.27}, "broken_bonds_angstrom": {"In1–O91": 2.58, "In3–O185": 3.72, "In5–O239": 3.65, "In7–O61": 4.24, "In8–O112": 2.72, "In11–O128": 3.53, "In12–O107": 5.38, "In12–O220": 4.05, "In18–O91": 2.77, "In21–O220": 3.71, "In23–O111": 2.81, "In24–O107": 5.49, "In29–O130": 4.85, "In37–O83": 2.87, "In42–O81": 2.77, "In44–O130": 3.83, "In45–O233": 3.44, "O107–Hf139": 3.6, "O129–Hf131": 3.05, "Hf166–O197": 3.34, "Hf169–O183": 3.41}}]}, "charge +3": {"HSE06": [{"eV_higher": 0.77, "net_spin_moment_mu_B": 0, "new_bonds_angstrom": {"In2–O216": 2.39, "In3–O107": 2.18, "In12–F252": 2.4, "In13–O174": 2.22, "In24–F252": 2.25, "In31–O107": 2.2, "O107–C251": 1.27, "Hf139–O250": 2.41, "Hf139–C251": 2.35, "Hf139–F252": 2.23, "O220–C251": 1.3}, "broken_bonds_angstrom": {"In7–O61": 3.35, "In12–O107": 3.92, "In12–O220": 2.54, "In13–O90": 2.69, "In21–O220": 2.69, "In24–O107": 4.37, "O107–Hf139": 3.24}}, {"eV_higher": 0.89, "net_spin_moment_mu_B": 0, "new_bonds_angstrom": {"In2–O216": 2.5, "In3–O107": 2.37, "In3–O226": 2.2, "In12–F252": 2.32, "In24–F252": 2.23, "In31–O107": 2.22, "O107–C251": 1.25, "Hf139–O250": 2.43, "Hf139–C251": 2.4, "Hf139–F252": 2.27, "O220–C251": 1.33}, "broken_bonds_angstrom": {"In3–O185": 3.1, "In7–O61": 2.65, "In12–O107": 3.99, "In21–O220": 2.63, "In24–O107": 4.76, "O107–Hf139": 3.33}}], "r²SCAN": [{"eV_higher": 0.66, "net_spin_moment_mu_B": 0, "new_bonds_angstrom": {"In2–O216": 2.42, "In12–F252": 2.34, "In13–O174": 2.43, "In24–F252": 2.25, "In31–O107": 2.23, "O107–C251": 1.28, "Hf139–O250": 2.36, "Hf139–C251": 2.34, "Hf139–F252": 2.24, "O220–C251": 1.32}, "broken_bonds_angstrom": {"In7–O61": 2.99, "In12–O220": 2.51, "In24–O107": 4.48, "O107–Hf139": 3.25}}, {"eV_higher": 0.72, "net_spin_moment_mu_B": 0, "new_bonds_angstrom": {"In3–O107": 2.18, "In5–O89": 2.47, "In5–O104": 2.16, "In8–O64": 2.37, "In13–O174": 2.32, "In16–O184": 2.24, "In17–O57": 2.36, "In20–F252": 2.4, "In23–O78": 2.32, "In31–O107": 2.19, "In38–O126": 2.23, "In38–O225": 2.31, "In46–F252": 2.36, "In48–O122": 2.37, "In49–O127": 2.39, "O61–Hf139": 2.32, "O107–C251": 1.28, "Hf138–O227": 2.38, "Hf139–O250": 2.31, "Hf139–C251": 2.27, "O220–C251": 1.32}, "broken_bonds_angstrom": {"In2–O79": 3.13, "In5–O239": 3.04, "In7–O61": 4.86, "In8–O96": 3.45, "In12–O107": 3.86, "In17–O126": 2.8, "In19–O209": 2.65, "In21–O220": 2.84, "In23–O111": 3.77, "In24–O107": 4.49, "In39–O109": 2.69, "In42–O81": 2.76, "In46–O225": 3.53, "Hf138–O184": 3.08}}, {"eV_higher": 0.85, "net_spin_moment_mu_B": 0, "new_bonds_angstrom": {"In3–C251": 2.1, "In29–O116": 2.35, "In31–O218": 2.41, "In31–F252": 2.14, "O107–C251": 1.28, "Hf139–O250": 2.36, "O220–C251": 1.27}, "broken_bonds_angstrom": {"In3–O220": 2.68, "In7–O61": 3.39, "In12–O107": 2.64, "In21–O220": 2.73, "In24–O107": 3.68, "In33–O184": 2.81}}, {"eV_higher": 1.09, "net_spin_moment_mu_B": 0, "new_bonds_angstrom": {"In2–O216": 2.4, "In3–F252": 2.13, "In31–F252": 2.15, "O107–C251": 1.29, "Hf139–O250": 2.45, "Hf139–C251": 2.25, "O220–C251": 1.3}, "broken_bonds_angstrom": {"In2–O79": 2.68, "In21–O220": 3.34, "In24–O107": 2.71}}, {"eV_higher": 1.14, "net_spin_moment_mu_B": 0, "new_bonds_angstrom": {"In3–F252": 2.16, "In31–F252": 2.16, "Hf139–C251": 2.51, "O190–C251": 1.33, "O203–C251": 1.31}, "broken_bonds_angstrom": {"Hf166–O197": 2.98}}, {"eV_higher": 1.17, "net_spin_moment_mu_B": 0, "new_bonds_angstrom": {"In1–O173": 2.48, "In2–O216": 2.44, "In3–O107": 2.18, "In5–O89": 2.41, "In5–O104": 2.29, "In5–F252": 2.22, "In13–O174": 2.28, "In16–O184": 2.23, "In17–O57": 2.49, "In23–O78": 2.28, "In24–F252": 2.14, "In31–O107": 2.2, "In31–O218": 2.38, "In38–O126": 2.2, "In42–O209": 2.32, "In49–O127": 2.34, "O61–Hf139": 2.22, "O107–C251": 1.28, "Hf138–O227": 2.39, "Hf139–O250": 2.35, "Hf139–C251": 2.31, "O220–C251": 1.32}, "broken_bonds_angstrom": {"In2–O79": 2.79, "In5–O61": 4.71, "In5–O239": 3.09, "In7–O61": 4.82, "In8–O96": 3.46, "In12–O107": 3.93, "In17–O126": 2.82, "In21–O220": 3.03, "In23–O127": 2.77, "In24–O107": 4.28, "In24–O174": 3.24, "In42–O81": 2.83, "In46–O225": 2.79, "O107–Hf139": 3.23, "O129–Hf147": 3.01, "Hf138–O184": 3.09}}, {"eV_higher": 1.22, "net_spin_moment_mu_B": 0, "new_bonds_angstrom": {"In3–F252": 2.27, "In31–F252": 2.14, "Hf139–C251": 2.51, "O190–C251": 1.33, "O203–C251": 1.31}, "broken_bonds_angstrom": {"In42–O81": 2.75, "Hf166–O197": 3.03}}, {"eV_higher": 1.28, "net_spin_moment_mu_B": 0, "new_bonds_angstrom": {"In3–O226": 2.24, "In3–C251": 2.23, "In12–F252": 2.39, "In24–F252": 2.34, "In31–O107": 2.29, "In31–O218": 2.37, "O107–C251": 1.26, "Hf139–F252": 2.16, "O185–C251": 1.33}, "broken_bonds_angstrom": {"In12–O107": 4.28, "In24–O107": 4.79, "In47–O185": 2.66}}, {"eV_higher": 1.47, "net_spin_moment_mu_B": 0, "new_bonds_angstrom": {"In3–O226": 2.09, "In16–O184": 2.46, "In24–F252": 2.25, "In31–C251": 2.29, "O107–C251": 1.26, "Hf138–O227": 2.52, "Hf139–O250": 2.36, "Hf139–F252": 2.31, "O220–C251": 1.32}, "broken_bonds_angstrom": {"In3–O185": 3.26, "In12–O107": 3.33, "In12–O220": 2.51, "In21–O220": 4.22}}]}, "charge +2": {"HSE06": [{"eV_higher": 0.88, "net_spin_moment_mu_B": 1, "new_bonds_angstrom": {"In3–O226": 2.27, "In3–C251": 2.39, "In24–F252": 2.32, "In31–C251": 2.33, "O107–C251": 1.19, "Hf139–O250": 2.52, "Hf139–F252": 2.09}, "broken_bonds_angstrom": {"In3–O185": 3.34, "In7–O61": 2.96, "In12–O107": 3.67, "In24–O107": 4.7}}], "r²SCAN": [{"eV_higher": 0.78, "net_spin_moment_mu_B": 1, "new_bonds_angstrom": {"In3–O226": 2.26, "In3–C251": 2.38, "In31–C251": 2.34, "O107–C251": 1.19, "Hf139–O250": 2.44, "Hf139–F252": 2.12}, "broken_bonds_angstrom": {"In3–O185": 3.31, "In7–O61": 2.78, "In12–O107": 3.67, "In24–O107": 4.7}}, {"eV_higher": 1.15, "net_spin_moment_mu_B": 1, "new_bonds_angstrom": {"In3–C251": 2.26, "In3–F252": 2.16, "In29–O116": 2.43, "In31–F252": 2.13, "Hf139–O250": 2.31, "Hf139–C251": 2.53, "O220–C251": 1.21}, "broken_bonds_angstrom": {"In13–O90": 2.89, "In21–O220": 3.01}}, {"eV_higher": 1.93, "net_spin_moment_mu_B": 1, "new_bonds_angstrom": {"In31–C251": 2.35, "Hf139–O250": 2.32, "Hf139–C251": 2.53, "O220–C251": 1.33, "C251–F252": 1.42}, "broken_bonds_angstrom": {"In8–O112": 2.58, "O113–Hf142": 3.23, "O129–Hf131": 3.0}}, {"eV_higher": 2.14, "net_spin_moment_mu_B": 1, "new_bonds_angstrom": {"In3–C251": 2.2, "In13–O174": 2.39, "In31–O218": 2.44, "Hf139–O250": 2.37, "Hf139–C251": 2.51, "O220–C251": 1.32, "C251–F252": 1.45}, "broken_bonds_angstrom": {"In21–O220": 2.76, "Hf149–O224": 2.93}}]}, "charge +1": {"HSE06": [{"eV_higher": 1.36, "net_spin_moment_mu_B": 0, "new_bonds_angstrom": {"In3–O226": 2.49, "In3–C251": 2.2, "In24–F252": 2.24, "In31–C251": 2.18, "O107–C251": 1.24, "Hf139–O250": 2.69, "Hf139–F252": 2.18}, "broken_bonds_angstrom": {"In3–O185": 3.14, "In7–O61": 3.26, "In12–O107": 3.11, "In24–O107": 4.09}}], "r²SCAN": [{"eV_higher": 0.87, "net_spin_moment_mu_B": 0, "new_bonds_angstrom": {"In3–In21": 3.02, "In3–O226": 2.34, "In31–C251": 2.4, "In31–F252": 2.35, "O107–C251": 1.33, "Hf139–O250": 2.37, "Hf139–F252": 2.09, "O220–C251": 1.27}, "broken_bonds_angstrom": {"In3–O185": 3.47, "In12–O107": 2.68, "In21–O220": 4.19, "In24–O107": 2.52}}, {"eV_higher": 1.12, "net_spin_moment_mu_B": 0, "new_bonds_angstrom": {"In3–In12": 2.81, "In3–O226": 2.27, "In5–O220": 2.39, "In21–F252": 2.1, "In31–C251": 2.17, "In48–O122": 2.39, "O107–C251": 1.31, "O220–C251": 1.24}, "broken_bonds_angstrom": {"In3–O185": 3.65, "In3–O220": 2.71, "In5–O239": 3.06, "In7–O61": 3.31, "In12–O87": 2.96, "In12–O107": 2.66, "In12–O220": 2.99, "In21–O220": 5.0, "In24–O107": 3.45, "In46–O225": 3.16}}, {"eV_higher": 1.3, "net_spin_moment_mu_B": 0, "new_bonds_angstrom": {"In3–O226": 2.39, "In3–C251": 2.22, "In24–F252": 2.22, "In31–C251": 2.19, "O107–C251": 1.24, "Hf139–O250": 2.46, "Hf139–F252": 2.16}, "broken_bonds_angstrom": {"In7–O61": 2.91, "In12–O107": 3.29, "In24–O107": 4.34}}, {"eV_higher": 1.62, "net_spin_moment_mu_B": 0, "new_bonds_angstrom": {"In3–C251": 2.2, "In3–F252": 2.38, "In31–O218": 2.46, "In31–F252": 2.12, "Hf139–O250": 2.32, "Hf139–C251": 2.45, "O220–C251": 1.23}, "broken_bonds_angstrom": {"In3–O220": 2.67, "In21–O220": 4.13, "Hf149–O224": 3.11}}, {"eV_higher": 1.68, "net_spin_moment_mu_B": 0, "new_bonds_angstrom": {"In3–C251": 2.2, "In3–F252": 2.2, "In5–F252": 2.34, "In12–F252": 2.34, "In31–C251": 2.19, "O107–C251": 1.26}, "broken_bonds_angstrom": {"In3–O185": 3.06, "In7–O61": 3.99, "In23–O111": 2.67, "In24–O107": 4.19, "In46–O225": 3.26}}, {"eV_higher": 2.32, "net_spin_moment_mu_B": 0, "new_bonds_angstrom": {"In13–O174": 2.25, "In29–O107": 2.45, "In31–C251": 2.34, "Hf139–O250": 2.33, "Hf139–C251": 2.31, "O220–C251": 1.39, "C251–F252": 1.5}, "broken_bonds_angstrom": {"In21–O220": 3.54, "O113–Hf142": 3.19, "O129–Hf131": 3.0}}]}, "charge 0": {"HSE06": [{"eV_higher": 0.14, "net_spin_moment_mu_B": 1, "new_bonds_angstrom": {"In3–F252": 2.36, "In11–O83": 2.23, "In12–F252": 2.24, "In13–O174": 2.28, "In27–O71": 2.39, "In31–C251": 2.17, "In38–C251": 2.12, "In44–O111": 2.25, "In51–O61": 2.36, "O90–C251": 1.36, "O130–Hf139": 2.82, "Hf138–O227": 2.42, "Hf139–O220": 2.22, "Hf139–O250": 2.1, "Hf142–O191": 2.2}, "broken_bonds_angstrom": {"In12–O220": 3.27, "In15–O111": 2.72, "In19–O209": 2.69, "In20–O117": 3.31, "In23–O96": 2.87, "In23–O111": 2.86, "In24–O61": 3.11, "In31–O191": 3.26, "In38–O90": 3.05, "In39–O109": 3.02, "In42–O81": 2.83, "In44–O239": 3.24, "In51–O83": 3.14, "Hf138–O184": 2.88, "Hf139–O224": 3.32, "Hf142–O250": 3.28, "Hf169–O183": 3.01}}]}, "charge −1": {"HSE06": [{"eV_higher": 0.88, "net_spin_moment_mu_B": 2, "new_bonds_angstrom": {"In3–C251": 2.18, "In3–F252": 2.19, "In12–F252": 2.17, "In16–O184": 2.31, "In23–O78": 2.37, "In28–O125": 2.31, "In31–C251": 2.1, "In38–C251": 2.39, "In41–O86": 2.5, "In42–O209": 2.25, "In51–O61": 2.27, "Hf138–O227": 2.4, "Hf139–O220": 2.23, "Hf142–O191": 2.23, "Hf168–O244": 2.55}, "broken_bonds_angstrom": {"In3–O185": 3.02, "In12–O220": 3.12, "In23–O96": 2.78, "In24–O61": 3.13, "In31–O191": 3.0, "In34–O86": 2.95, "In39–O125": 3.24, "Hf138–O184": 2.91, "Hf139–O224": 3.54, "Hf142–O250": 3.37, "Hf166–O197": 3.15}}, {"eV_higher": 1.04, "net_spin_moment_mu_B": 0, "new_bonds_angstrom": {"In3–C251": 2.2, "In3–F252": 2.29, "In12–F252": 2.27, "In30–F252": 2.4, "In31–C251": 2.16, "In51–O61": 2.27, "Hf138–O227": 2.6, "Hf139–O250": 2.26}, "broken_bonds_angstrom": {"In3–O185": 2.99, "In20–O117": 2.83, "In24–O61": 3.06, "In34–O86": 2.82, "In39–O109": 2.78, "In42–O81": 2.8, "In51–O83": 2.93, "Hf139–O224": 3.16, "Hf169–O183": 2.89}}], "r²SCAN": [{"eV_higher": 0.81, "net_spin_moment_mu_B": 0, "new_bonds_angstrom": {"In3–C251": 2.26, "In3–F252": 2.19, "In12–F252": 2.16, "In16–O184": 2.28, "In23–O78": 2.36, "In28–O125": 2.34, "In31–C251": 2.13, "In38–C251": 2.19, "In42–O209": 2.28, "In44–O111": 2.32, "In51–O61": 2.31, "Hf138–O227": 2.43, "Hf139–O220": 2.24, "Hf139–O250": 2.08, "Hf142–O191": 2.17}, "broken_bonds_angstrom": {"In3–O185": 2.81, "In12–O220": 3.26, "In19–O209": 2.81, "In20–O117": 3.03, "In24–O61": 3.1, "In31–O191": 3.14, "In34–O86": 2.77, "In42–O81": 2.85, "In44–O239": 2.95, "In51–O83": 3.0, "Hf138–O184": 2.91, "Hf139–O224": 3.42, "Hf142–O250": 3.47, "Hf166–O197": 3.15, "Hf169–O183": 2.93}}, {"eV_higher": 0.97, "net_spin_moment_mu_B": 2, "new_bonds_angstrom": {"In3–C251": 2.22, "In3–F252": 2.27, "In12–F252": 2.37, "In16–O184": 2.35, "In28–O125": 2.31, "In30–F252": 2.38, "In31–C251": 2.17, "In42–O209": 2.28, "In51–O61": 2.27, "Hf138–O227": 2.48, "Hf139–O250": 2.29, "Hf139–C251": 2.26}, "broken_bonds_angstrom": {"In19–O209": 2.81, "In24–O61": 3.01, "In34–O86": 2.79, "In39–O125": 3.22, "In42–O81": 2.87, "In51–O83": 2.92, "Hf138–O184": 2.85, "Hf139–O224": 2.92}}]}, "charge −2": {"HSE06": [{"eV_higher": 0.11, "net_spin_moment_mu_B": 1, "new_bonds_angstrom": {"In3–C251": 2.16, "In3–F252": 2.22, "In12–F252": 2.15, "In16–O184": 2.32, "In23–O78": 2.37, "In28–O125": 2.34, "In38–C251": 2.13, "In41–O86": 2.49, "In42–O209": 2.25, "In51–O61": 2.28, "Hf138–O227": 2.4, "Hf139–O220": 2.2, "Hf142–O191": 2.12, "Hf168–O244": 2.56}, "broken_bonds_angstrom": {"In3–O185": 2.92, "In12–O220": 3.19, "In19–O209": 2.87, "In20–O117": 3.13, "In24–O61": 3.11, "In31–O191": 3.14, "In34–O86": 2.88, "In42–O81": 2.89, "In51–O83": 3.0, "Hf138–O184": 2.89, "Hf139–O224": 3.58, "Hf142–O250": 3.42, "Hf166–O197": 3.15, "Hf169–O183": 3.08}}, {"eV_higher": 0.74, "net_spin_moment_mu_B": 1, "new_bonds_angstrom": {"In3–C251": 2.12, "In3–F252": 2.39, "In12–F252": 2.24, "In30–F252": 2.38, "In31–C251": 2.09, "In51–O61": 2.22, "Hf138–O227": 2.55, "Hf139–O250": 2.38, "Hf169–O218": 2.76}, "broken_bonds_angstrom": {"In3–O185": 3.01, "In12–O61": 2.69, "In20–O117": 2.92, "In24–O61": 3.11, "In34–O86": 2.87, "In39–O109": 2.84, "In42–O81": 2.8, "In51–O83": 2.98, "Hf139–O224": 3.29}}], "r²SCAN": [{"eV_higher": 0.66, "net_spin_moment_mu_B": 1, "new_bonds_angstrom": {"In3–C251": 2.12, "In3–F252": 2.35, "In12–F252": 2.24, "In30–F252": 2.38, "In31–C251": 2.1, "In51–O61": 2.26, "Hf138–O227": 2.55, "Hf139–O250": 2.35, "Hf169–O218": 2.76}, "broken_bonds_angstrom": {"In3–O185": 2.98, "In12–O61": 2.63, "In20–O117": 2.75, "In24–O61": 3.11, "In34–O86": 2.87, "In42–O81": 2.77, "In51–O83": 2.91, "Hf139–O224": 3.25, "Hf169–O183": 3.0}}, {"eV_higher": 1.26, "net_spin_moment_mu_B": 1, "new_bonds_angstrom": {"In3–C251": 2.1, "In5–F252": 2.17, "In20–O173": 2.48, "In31–C251": 2.09, "In38–F252": 2.26, "Hf139–O250": 2.35, "Hf139–C251": 2.18}, "broken_bonds_angstrom": {"In3–O185": 2.73, "In20–O117": 2.85, "Hf139–O224": 3.09}}]}, "charge −3": {"HSE06": [{"eV_higher": 0.35, "net_spin_moment_mu_B": 0, "new_bonds_angstrom": {"In3–C251": 2.17, "In12–F252": 2.24, "In31–C251": 2.09, "In38–C251": 2.37, "In51–O61": 2.2, "Hf138–O227": 2.5, "Hf139–O220": 2.26, "Hf139–C251": 2.32, "Hf169–O218": 2.68}, "broken_bonds_angstrom": {"In3–O185": 2.84, "In12–O61": 2.58, "In20–O117": 3.0, "In23–O96": 2.65, "In24–O61": 3.21, "In34–O86": 2.87, "In39–O109": 2.93, "In51–O83": 3.02, "O129–Hf131": 3.11, "Hf139–O224": 3.45, "Hf166–O197": 3.22, "Hf169–O183": 3.39}}]}}, "charges_tried_and_not_held_with_the_passivant": {"r²SCAN": {"−3": "an electron lay in the stack's own empty states, wholly or in part", "−4": "an electron lay in the stack's own empty states, wholly or in part"}}, "run_times": ["r²SCAN relaxation in our DFT code, 92 runs (250 to 251 atoms): 114 to 3,140 s each on 16 vCPUs (AMD EPYC, Intel Xeon).", "search of the defect's forms with the learned potential PET-MAD, 6 runs (250 to 251 atoms): 285 to 755 s each on 16 vCPUs (AMD EPYC, Intel Xeon).", "r²SCAN single point with a search for lower states in our DFT code, 9 runs (250 to 251 atoms): 163 to 578 s each on 32 vCPUs (AMD EPYC, AMD EPYC 9755, Intel Xeon).", "r²SCAN rough single points on the proposed forms in our DFT code, 17 runs (250 to 251 atoms): 156 to 526 s each on 16 vCPUs (AMD EPYC, AMD EPYC 9755, Intel Xeon, Intel Xeon 6975P-C).", "relaxations with a learned potential, and not DFT, 26 runs (250 to 251 atoms): 6 to 22 s each on one shared H100.", "r²SCAN relaxation in our DFT code, 88 runs (250 to 251 atoms): 14 to 55 s each on one H100.", "r²SCAN single point with a search for lower states in our DFT code, 24 runs (250 to 251 atoms): 18 to 71 s each on one H100.", "HSE06 relaxation in our DFT code, 4 runs (250 to 251 atoms): 23 to 29 s each on one H200.", "HSE06 single point with a search for lower states in our DFT code, 3 runs (250 to 251 atoms): 55 to 59 s each on one H200.", "HSE06 relaxation in our DFT code, 37 runs (250 to 251 atoms): 17 to 134 s each on one H100.", "HSE06 single point with a search for lower states in our DFT code, 29 runs (250 to 251 atoms): 57 to 119 s each on one H100.", "HISS single point with a search for lower states in our DFT code, 18 runs (250 to 251 atoms): 74 to 121 s each on one H100.", "HISS single point with a search for lower states in our DFT code (250 atoms): 83 s on one H200.", "TASK single point with a search for lower states in our DFT code, 18 runs (250 to 251 atoms): 18 to 35 s each on one H100.", "TASK single point with a search for lower states in our DFT code (250 atoms): 154 s on 32 vCPUs (AMD EPYC)."]}